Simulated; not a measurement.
{"film": "amorphous InGaZnO₄ of low density (5.53 g/cm³)", "defect": "one H in an oxygen vacancy", "method": "Plane-wave PAW DFT in VASP 6.6.1, with the potentials In_d, Ga_d_GW, Zn, O and H, at 450 eV, in a periodic amorphous cell of about 72 metal atoms, made self-consistent at the one k-point (¼, ¼, ¼). Each run begins with a rough one in PBEsol, which in a charged cell gives a BRMIX warning, as it starts from neutral atoms. Every run is a single point at a structure that r²SCAN relaxed in our DFT code, in a cell that a learned potential had quenched. A defect's structure is a minimum from a search about one site. It needn't be the lowest there, nor its charge the stable one. The cell has one defect for about 100 O, and a uniform background cancels any charge. Its O are matched to the perfect film's by the least movement, which also names any vacant site, and a distance from the defect is from the nearest of that site and its H. r²SCAN and LAK are meta-GGAs, and HSE06 is a screened hybrid. A shift is a core electron's binding energy, as XPS sees it, less its element's mean in the perfect cell. An initial-state shift has no hole, and is that of the depth of r²SCAN's 1s level, for the metals too. A shift with the hole comes from the cost in total energy of taking an electron from one atom's O 1s, In 3d, Ga 2p or Zn 2p shell and out of the cell, while the valence electrons relax, without spin, and the atoms and the other core electrons are held. That cost less the 1s level's depth is set against its mean over eight O, or two atoms of that metal, drawn at random from the perfect cell, and the difference is added to the initial-state shift. A defect's cell is aligned with the perfect one on the levels of the half of the atoms that lie furthest from the defect. The atoms described are any hydroxyl's O, the nearest metal to any H on metal and, where electrons are trapped, the nearby metal or pair of metals whose spheres gain most s electrons in r²SCAN. Beside an H, those must also match the metals that hold the electrons in our DFT code. If that leaves no O or no metal, the most changed one is added, which is that within 4 Å whose 1s level the defect moves most, up or down. In, Ga and Zn count as bonded to O within 2.65, 2.35 and 2.5 Å, and to H within 2.45, 2.2 and 2.25, and H to O within 1.3.", "film's_making": "The film is modelled by 8 cubic, periodic and stoichiometric cells of 168 atoms, with no surface and no hydrogen of their own. A learned potential cooled each from a melt, at 10 K/ps from 1,900 to 700 K, in a swollen box that it then released, which left it less dense, with wider voids. r²SCAN relaxed the cells to zero pressure, though a cube keeps a shear stress of about 1 GPa, and aged them: it put a vacancy (neutral, and +2) or a proton at each O, or a hydride beside each metal atom, relaxed, undid that and relaxed again, and kept any form that was over 0.04 eV lower with no O–O or metal–metal bond. A wider search can still find lower ones. A sputtered or ALD film isn't made so, and its structure may differ.", "known_errors": "An initial-state shift can have the wrong sign beside a defect: in our first 450 or so defects, r²SCAN's hole added 0.4 to 1.0 eV at a hydroxyl, and took 0.3 to 1.0 eV from a metal with trapped electrons, 0.2 ± 0.1 from a hydride's metal and 0.1 ± 0.2 from an O beside a vacancy. Beside a charged defect that was alone, with no free carriers, the shifts would be roughly 0.2 eV higher for each positive charge and lower for each negative one, which can be 100% of them, and that isn't added. The few drawn atoms leave the zero of the shifts with a hole unsure by about 0.04 eV, or 8% of a shift of 0.5 eV. In five defects' cells, a cutoff of 600 eV or four k-points moved r²SCAN's shifts by at most 0.01 eV, or 2% of their mean size. Between gases, such shifts were within about 5% of those of PySCF with all electrons, though each metal had only two or three gases. No larger cell was tried, and no second code has repeated a film.", "lab_check": "Against hydroxyls' measured O 1s shifts in eight crystalline hydroxides and oxyhydroxides, r²SCAN's were 14% (0.16 eV) off on average, mostly too small, which passes our bar of 25%. LAK's and HSE06's were 12% off. In amorphous InGaZnO₄, ZnGa₂O₄ and ZnAl₂O₄, seven separations of O 1s from a metal's line, less the same in that metal's own oxide, were 92% (0.23 eV) off in r²SCAN, which misses that bar, though the sources themselves scatter by 0.1 to 0.3 eV. The shifts of metal–metal bonds in GaSe and InSe had the right sign and were 33% too small, but are too few for a test. No shift at a vacancy or a hydride was checked.", "series": "XPS shifts: single H atoms in oxygen vacancies in amorphous InGaZnO₄ of low density (5.53 g/cm³)", "cell": {"name": "cell 3, site 116, from a later search", "atoms_with_no_defect": "In24 Ga24 Zn24 O96", "side_Å": 13.13, "film's_density_g/cm³": 5.53}, "charge": "−1", "hydrogen_is": "H on metal", "metals_about_the_vacant_site_in_the_perfect_film": "GaZn2", "atoms_within_4_Å_of_the_defect_or_described_below,_by_their_numbers_in_this_cell,_xyz_in_Å": "the vacant site: 0.44 -0.16 1.49; H 167: 0.00 0.00 0.00; Zn 54: 0.75 -1.31 1.22; Zn 60: 1.03 1.17 0.35; Ga 45: 0.79 0.00 3.34; O 104: 2.56 -1.17 0.42; O 114: 0.11 -2.47 -1.31; O 158: -0.92 0.74 3.77; O 78: 2.25 1.40 -1.20; O 100: 0.25 -3.15 1.76; O 134: 1.35 2.74 1.32; O 97: -0.65 2.03 -2.25; In 9: 2.73 -0.61 -1.58; O 80: 2.08 1.16 4.05; Zn 53: -0.04 -2.73 3.56; Zn 59: -0.34 -1.57 -2.96; O 163: 0.91 -1.41 4.64; O 116: 1.28 -0.37 -3.17; Zn 64: 1.10 1.65 -2.91; O 155: -2.31 -0.66 -2.85; Ga 47: 4.04 -1.47 1.43; Zn 55: -0.57 3.61 -1.33; O 136: -2.07 -2.31 3.58; O 119: 3.99 -0.70 3.09; Ga 33: -1.99 1.20 -3.22; Zn 50: -1.44 -3.59 -0.92; Zn 66: -2.15 -0.52 4.48", "about_this_form": ["A wider search in r²SCAN has since found a lower form at this site and charge.", "In r²SCAN this form's highest filled level lies over the conduction edge or within 0.3 eV of it, so in a larger cell the band may take its electrons.", "Its H is bonded as at charge +1, and metals nearby trap the two further electrons. Except in Ga-rich films with no In, such forms nearly always lie over their site's form at +1 in HSE06, even with the Fermi level at the conduction edge."], "atoms": [{"line": "O 1s of atom 114", "is": "the most changed O within 4 Å", "neighbours_(and_how_many_O_each_metal_has)": "Ga at 1.89 Å (4 O), Zn at 1.93 Å (4 O), Zn at 1.96 Å (4 O)", "from_the_defect_Å": 2.8, "in_the_perfect_film": "Ga at 1.96 Å (4 O), Zn at 1.99 Å (4 O), Zn at 2.02 Å (4 O), Zn at 2.11 Å (4 O)", "moved_from_there_Å": 0.11, "initial-state_shift_in_r²SCAN_eV": -0.21, "of_which_the_change_from_the_perfect_film_eV": -0.7, "shift_with_the_hole_eV": {"r²SCAN": -0.29, "LAK": -0.32, "HSE06": -0.35}}, {"line": "Zn 2p of atom 60", "is": "the nearest metal to an H on metal", "neighbours": "O at 1.87 and 1.98 Å; H at 1.59 Å; nearest metal Zn at 2.64 Å", "from_the_defect_Å": 1.59, "in_the_perfect_film": "O at 1.87, 1.88 and 1.93 Å; nearest metal Ga at 3.03 Å", "moved_from_there_Å": 0.43, "initial-state_shift_in_r²SCAN_eV": 0.77, "of_which_the_change_from_the_perfect_film_eV": 0.69, "shift_with_the_hole_eV": {"r²SCAN": 0.22, "LAK": 0.16, "HSE06": 0.16}}, {"line": "Ga 2p of atom 45", "is": "a metal with a share of the trapped electrons", "neighbours": "O at 1.87, 1.91 and 1.92 Å; nearest metal Zn at 2.49 Å", "from_the_defect_Å": 1.89, "in_the_perfect_film": "O at 1.83, 1.83, 1.85 and 1.85 Å; nearest metal Zn at 3.03 Å", "moved_from_there_Å": 0.16, "s_electrons_gained_in_r²SCAN": 0.13, "initial-state_shift_in_r²SCAN_eV": -0.66, "of_which_the_change_from_the_perfect_film_eV": 0.01, "shift_with_the_hole_eV": {"r²SCAN": -1.2, "LAK": -1.25, "HSE06": -1.29}}, {"line": "Zn 2p of atom 54", "is": "a metal with a share of the trapped electrons", "neighbours": "O at 1.98 and 1.98 Å; H at 1.94 Å; nearest metal Ga at 2.49 Å", "from_the_defect_Å": 1.23, "in_the_perfect_film": "O at 1.91, 1.97, 1.99 and 2.11 Å; nearest metal Ga at 3.04 Å", "moved_from_there_Å": 0.79, "s_electrons_gained_in_r²SCAN": 0.07, "initial-state_shift_in_r²SCAN_eV": 0.48, "of_which_the_change_from_the_perfect_film_eV": 0.86, "shift_with_the_hole_eV": {"r²SCAN": -0.25, "LAK": -0.33, "HSE06": -0.34}}], "other_atoms_within_4_Å": {"columns": "the atom (and its neighbours), its distance from the defect in Å, its initial-state shift in r²SCAN, and the change in that from the perfect film, in eV", "rows": ["O 104 (InGaZn) 2.59 -0.17 -0.05", "O 158 (InGaZn) 2.80 -0.40 -0.14", "O 78 (InZn3) 2.91 -0.17 -0.29", "O 100 (GaZn2) 3.01 -0.46 -0.01", "O 134 (InGaZn) 3.04 -0.23 0.24", "O 97 (GaZn2) 3.10 0.28 -0.08", "In 9 (5 O) 3.21 -0.19 -0.10", "O 80 (Ga2Zn) 3.31 -0.42 -0.16", "Zn 53 (4 O) 3.34 -0.19 0.21", "Zn 59 (4 O) 3.36 -0.02 -0.28", "O 163 (GaZn3, was GaZn2) 3.42 -0.44 0.16", "O 116 (InGaZn2) 3.44 0.29 -0.12", "Zn 64 (5 O) 3.52 -0.12 -0.12", "O 155 (InGaZn2) 3.72 0.28 -0.11", "Ga 47 (4 O) 3.83 -0.08 -0.03", "Zn 55 (3 O) 3.89 0.96 0.04", "O 136 (InZn3) 3.91 -0.14 -0.14", "O 119 (Ga3) 3.93 -0.16 -0.01", "Ga 33 (4 O) 3.97 0.04 -0.11", "Zn 50 (4 O) 3.98 -0.25 -0.24", "Zn 66 (4 O) 3.98 -0.15 -0.01"]}, "initial-state_shifts_in_r²SCAN_of_the_cell's_95_O": {"mean_change_from_the_perfect_film_of_the_13_within_4_Å_eV": -0.11, "greatest_eV": {"here": 0.78, "at_the_same_sites_in_the_perfect_film": 0.8}, "number_over_+0.8_eV": {"here": 0, "at_the_same_sites_in_the_perfect_film": 1}}, "rough_addition_to_the_shifts_beside_the_defect_if_it_were_alone,_with_no_background_or_free_carriers,_as_a_point_charge_in_the_film's_calculated_static_permittivity_eV": -0.23, "mean_seconds_for_one_hole_on_16_vCPUs,_with_the_last_two_starting_from_r²SCAN's_orbitals": {"the start in PBEsol": 265, "r²SCAN": 408, "LAK": 431, "HSE06": 2616}, "run_times": ["r²SCAN ground state, with core levels and field gradients, in VASP, 2 runs (168 atoms): 672 to 896 s each on 16 vCPUs (AMD EPYC).", "single points with a core hole in r²SCAN, then LAK, then HSE06, in VASP, 4 runs (168 atoms): 3,319 to 4,061 s each on 16 vCPUs (AMD EPYC, Intel Xeon).", "LAK ground state, with core levels and field gradients, in VASP (168 atoms): 1,026 s on 16 vCPUs (AMD EPYC).", "HSE06 ground state, with core levels and field gradients, in VASP (168 atoms): 3,471 s on 16 vCPUs (AMD EPYC)."]}